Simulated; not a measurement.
{"formula": "Cu9Ag", "space_group": "Pmmm", "property": "relaxed structure and formation energy", "method": {"name": "r²SCAN", "program": "dft", "known_error": "On alloys and other crystals with few anions or none in our tests, it missed measured formation enthalpies by 0.05 eV per atom and volumes by 1.5% on average. Its competing phases and elements may have used any of our builds. Put on one zero, their energies agreed within 0.13 meV per atom in nine of ten, but about one magnetic run in fifty ended in another state."}, "notes": ["A learned potential took the relaxation's first steps, and DFT finished it. No distortion of lower symmetry was looked for, except any that an order of spins or orbitals brings, so the crystal may be unstable against one.", "The hull is built from a list of measured and predicted phases of these elements, in the same method. Most of those were relaxed by a learned potential and then loosely by DFT, which in a few left the potential's cell as it was.", "In our tests the cohesive energies of 22 transition metals missed by 0.4 eV per atom on average, and a compound carries its elements' errors in proportion.", "The states at the Fermi level are averaged over about 0.1 eV.", "A label such as Cu1 counts that element's sites, in the structure's order.", "The formation energy is relative to fcc Cu and fcc Ag.", "Our list of phases has no other structure of this formula, so none was compared."], "structure": {"cell": {"a": 2.611, "b": 3.498, "c": 13.209}, "sites": [["Cu", "1a", 0, 0, 0], ["Cu", "2q", 0, 0, 0.1916], ["Cu", "2q", 0, 0, 0.3819], ["Cu", "2t", 0.5, 0.5, 0.0959], ["Cu", "2t", 0.5, 0.5, 0.2883], ["Ag", "1h", 0.5, 0.5, 0.5]], "relaxed_in": "r²SCAN", "before_relaxation": {"source": "a calculated one from the Open Quantum Materials Database", "space_group": "Pmmm", "cell": {"a": 2.626, "b": 3.578, "c": 13.184}, "sites": [["Cu", "1a", 0, 0, 0], ["Cu", "2q", 0, 0, 0.1915], ["Cu", "2q", 0, 0, 0.3831], ["Cu", "2t", 0.5, 0.5, 0.0958], ["Cu", "2t", 0.5, 0.5, 0.2889], ["Ag", "1h", 0.5, 0.5, 0.5]]}}, "values": {"formation_energy_eV_per_atom": 0.042, "energy_above_hull_meV_per_atom": 42, "cohesive_energy_eV_per_atom": 3.75, "band_gap_eV": 0.0, "states_at_fermi_level_per_eV_per_atom": 0.28, "unenhanced_sommerfeld_coefficient_mJ_per_K2_per_mol_of_atoms": 0.66, "density_g_per_cm3": 9.36, "volume_Å3_per_atom": 12.07, "magnetic_order": "none", "dimensions_of_bonding": 3, "is_polar": false, "nearest_neighbours_Å": {"Cu–Cu": 2.51, "Ag–Ag": 2.61}, "neighbours": {"Cu1": "12 Cu (8 at 2.52, 2 at 2.53 and 2 at 2.61 Å) [cuboctahedron]", "Cu2": "12 Cu at 2.51 to 2.61 Å [cuboctahedron]", "Cu3": "8 Cu (5 at 2.51, 2 at 2.61 and 1 at 3.12 Å) and 4 Ag at 2.68 Å", "Cu4": "12 Cu at 2.52 to 2.61 Å [cuboctahedron]", "Cu5": "11 Cu at 2.51 to 2.61 Å and 1 Ag at 2.80 Å [cuboctahedron]", "Ag": "2 Ag at 2.61 Å and 10 Cu (8 at 2.68 and 2 at 2.80 Å) [cuboctahedron]"}, "lowest_mixture_of_other_formulas": [{"formula": "Cu", "share_of_atoms": 0.9}, {"formula": "Ag", "share_of_atoms": 0.1}], "energy_above_that_mixture_meV_per_atom": 42}, "notes_on_the_results": {"notes": ["The relaxed crystal is itself among the listed phases, one from OQMD.", "No lower state came from starting with parallel spins."]}, "run_times": {"relaxation_and_ground_state": ["The learned potential PET-MAD, first guess at the structure, which DFT may not use (10 atoms): 13 s on 4 vCPUs (AMD EPYC).", "r²SCAN single point, 5 runs (10 atoms): from 11 s (252 k-points, spin-polarised, light settings) to 44 s (720 k-points) on 4 vCPUs, summing to 2.2 min.", "r²SCAN relaxation, 2 runs (10 atoms): 31 s (308 k-points, 6 steps) and 65 s (720 k-points, 5 steps) on 4 vCPUs (Intel Xeon 6975P-C).", "r²SCAN single point with band energies (10 atoms, 352 k-points, bands at 336 k-points): 3 s on one H100 GPU.", "Together these used 16 vCPU-minutes and 3 s of an H100."]}}